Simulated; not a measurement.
{"formula": "NaSbBr2F4", "space_group": "P4_2/m", "property": "refractive index and optical absorption", "method": {"name": "r²SCAN by independent particles, moved to HSE06's gap, without excitons, local fields, phonons or spin–orbit coupling", "program": "dft", "known_error": "In our tests on 54 crystals with direct gaps over 1.2 eV, it missed the refractive index measured below the gap by 3% on average, while Abbe numbers were about a quarter too high, and absorption near the edge was often only half the measured."}, "notes": ["If p, d or f levels of Sb form a band edge, spin–orbit coupling mixes them, which can brighten a weak or forbidden transition, though not one that parity forbids, and can shrink the spread between polarisations.", "The onsets share the error of HSE06's gap. In our tests on 31 oxides and halides of Zn, Cd, Ga, In, Ge, Sn or Sb, HSE06's gap was nearly always narrower than the measured one, by 0.55 eV on average.", "The remaining notes are on the crystal's structure and ground state.", "The gap of a halide in r²SCAN is typically 25 to 35% too narrow, by our tests."], "values": {"refractive_index_at_long_wavelengths": 1.61, "electronic_permittivity": 2.59, "refractive_index_at_589_nm": 1.64, "refractive_index_at_589_nm_by_polarisation": {"across c": 1.68, "along c": 1.54}, "birefringence_at_long_wavelengths": 0.122, "birefringence_at_589_nm": 0.136, "abbe_number": 32, "onset_of_direct_absorption_at_1_per_μm_eV": 4.23, "onset_above_band_gap_eV": 0.39, "onset_of_direct_absorption_at_10_per_μm_eV": 5.53, "direct_absorption_at_589_nm_per_μm": 0, "efficiency_of_an_ideal_solar_cell_0.5_μm_thick_by_direct_absorption_percent": 0.0}, "structure": {"cell": {"a": 5.967, "c": 9.699}, "sites": [["Na", "2e", 0, 0, 0.25], ["Sb", "2c", 0, 0.5, 0], ["Br", "4j", 0.3205, 0.2349, 0], ["F", "8k", 0.1368, 0.6833, 0.1408]], "relaxed_in": "r²SCAN", "starting_structure": "a calculated one, made by putting other elements into a structure from the Materials Project or the Crystallography Open Database and relaxing it with the learned potential PET-OMat"}, "ground_state": {"method": "r²SCAN", "program": "dft", "energy_above_hull_meV_per_atom": 25, "magnetic_order": "none"}, "notes_on_the_results": {"notes": ["Every transition is moved up by 0.81 eV, which makes the least direct gap 4.05 eV, as in HSE06. The band gap in HSE06 is 3.84 eV, and without phonons nothing is absorbed between the two.", "The transition across r²SCAN's least direct gap, at Γ, is weak: its Kane energy 2|p|²/m is 0.20 eV, as a mean over polarisations (0.30 across c and 0.00 along c). That is summed over the 2 transitions within about 0.03 eV of the lowest. The first transition at that point whose mean Kane energy is 1 eV or more lies 1.38 eV higher.", "Some polarisation reaches 1 per μm at 4.15 eV, and at 4.47 eV all of them do, a spread of 0.32 eV. By axis, it is first reached at 4.15 eV across c and 4.47 eV along c.", "Up to 11 eV, the mean ε₂, smoothed by 0.1 eV, has peaks of 0.35 at 4.8 eV, 2.9 at 6.0 eV, 0.76 at 6.9 eV and 4.6 at 9.3 eV.", "Spin–orbit coupling, which is left out, narrows the band gap by 0.06 eV, but hardly changes the least direct one."]}, "run_times": {"this_property": ["HSE06 single point with band energies (16 atoms, 18 k-points, bands at 4 k-points): 33 s on 16 vCPUs (Intel Xeon).", "r²SCAN single point with independent-particle optics (16 atoms, 75 k-points, 132 bands, k·p interpolation between the k-points): 1.9 min on 4 vCPUs (Intel Xeon).", "r²SCAN single point with independent-particle optics (16 atoms, 75 k-points, 1 k-point for the optics, 31 empty bands): 18 s on 4 vCPUs (Intel Xeon).", "Together these used 17 vCPU-minutes."]}}